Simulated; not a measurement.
{"formula": "V2O5", "space_group": "Pmmn", "property": "point defect", "of": {"defect": "Cl on O's site", "site": ["O", "4e", 0.25, 0.1032, 0.4852]}, "method": {"name": "HSE06 supercell at one k-point, with the atoms held where r²SCAN+rVV10 left them after a search in PBEsol, and corrected for its size", "program": "VASP 6.6.1, with our DFT code for the band gap and the permittivities, and pydefect 0.10.1 for the correction", "known_error": "Twenty donors' levels were 0.13 eV from measured ones on average, but the eight deeper than 0.1 eV were 0.3 off and the worst 1.2."}, "notes": ["Charges from +1 to −1 were calculated, in a supercell of 112 atoms whose images lie 11.0 Å apart. There, at one mean-value k-point, away from Γ, VASP relaxed nine defect structures with PBEsol, and then, with r²SCAN+rVV10, the best at each charge that the defect held. A relaxation stops, often at its first step in the second functional, once it is predicted to gain under 4 meV more in the first or 8 meV in the second, and that gain is counted. One that runs out of steps may have up to 50 meV left. The size correction (after Kumagai and Oba) uses a static permittivity of 5 to 27 by axis. Of three sites it is on the one that is lowest at a charge of +1, by 0.76 and 1.16 eV in PBEsol. Its other charges were started only there, and on another site its levels may differ.", "Only the nearest neighbours are listed, so longer bonds may be left out.", "In such a compound of V, HSE06's gap may be too wide as well as too narrow, and the levels' depths err with it.", "The remaining notes are on the crystal's structure and ground state.", "A real form can lie above another if it is made at high pressure or temperature. DFT can also misrank two forms, as r²SCAN puts rutile above anatase, and hcp Co above bcc.", "In our tests on thirteen oxides of pentavalent V, the gap in r²SCAN was from 13% narrower than the measured one to 30% wider, and more often wider."], "caution": "Some of these results are doubtful; see the notes after them.", "structure": {"origin_choice": 2, "cell": {"a": 3.535, "b": 11.564, "c": 4.222}, "sites": [["V", "4e", 0.25, 0.1018, 0.1118], ["O", "2a", 0.25, 0.25, 1.0064], ["O", "4e", 0.25, 0.1032, 0.4852], ["O", "4e", 0.25, 0.5687, 0.9962]], "relaxed_in": "r²SCAN+rVV10", "starting_structure": "a measured one from the Crystallography Open Database"}, "values": {"host_band_gap_eV": 3.26, "stable_charges": [1, 0], "further_charges_may_be_stable": true, "transition_levels": [{"charges": "+1/0", "above_valence_band_eV": 2.17, "below_conduction_band_eV": 1.09}]}, "ground_state": {"method": "r²SCAN+rVV10", "program": "our DFT code", "energy_above_hull_meV_per_atom": 13, "magnetic_order": "none"}, "notes_on_the_results": {"notes": ["VASP then ran HSE06 on two of the defect's structures and on the perfect cell, with the atoms held. Those are the states that were stable in r²SCAN or might become so, and the hybrid hasn't tested any other charge. The valence-band top is the perfect cell's highest level, moved by r²SCAN's step from its k-point to the true top, and the gap of 3.3 eV is HSE06's by our DFT code.", "As the Fermi level rises through the gap, the defect's charge goes from +1 to 0. (+1/0) lies 2.17 eV above the valence-band top and 1.09 eV below the conduction-band bottom. No negative state was found to be stable in the gap (but no starting structure put a second electron into the first one's distortion).", "Counting from the valence-band top, the study from r²SCAN+rVV10's energies, in the same gap, has (+1/0) at 2.75 eV. That study's energy at a charge of 0 isn't plain r²SCAN's, whose self-interaction tends to spread a carrier. The trapped electron's energy is taken from its orbital, as calculated in the same structure without that carrier.", "At a charge of +1, it has 1 V at 2.15 Å, where O had 1 V at 1.58 Å, and lies 0.3 Å off the site. At a charge of 0, with one unpaired electron and 80% of the atoms' spin on one V, it has 1 V at 2.16 Å, where O had 1 V at 1.58 Å, and lies 0.3 Å off the site.", "At a charge of 0, HSE06 leaves a force of 1.3 eV/Å, net of any in the perfect cell, on an atom, so that state might gain up to some tenths of an eV by relaxing. With self-interaction taken out, the study in r²SCAN traps an electron 0.51 eV from the conduction-band bottom, at a charge of 0. Methods can differ by half an eV or more on such a carrier, even on one structure.", "At a charge of −1 the extra electrons spread widely from each of the search's usual starting structures that settled in PBEsol, whose conduction band lies too low. So three distorted starting structures were relaxed again at a k-point where that band lies 0.09 eV higher. None gave a settled structure with those electrons localised in the gap. A DX centre isn't ruled out.", "The remaining notes are on the crystal's structure and ground state.", "The crystal lies 13 meV per atom above another structure of this formula, one from our own calculations in space group P4/n."]}, "run_times": {"this_property": ["Our DFT code, r²SCAN single point, 2 runs (14 atoms): 7 s (48 k-points) and 10 s (224 k-points) on 4 vCPUs.", "Our DFT code, r²SCAN single point with band energies (14 atoms, 48 k-points, bands at 97 k-points): 6 s on 16 vCPUs (AMD EPYC).", "Our DFT code, r²SCAN single point with band energies, 3 runs (14 atoms): from 6 s (48 k-points, bands at 8 k-points) to 9 s (48 k-points, bands at 31 k-points) on 4 vCPUs (Intel Xeon), summing to 23 s.", "Our DFT code, HSE06 single point with band energies (14 atoms, 64 k-points, bands at 3 k-points): 33 s on 16 vCPUs (AMD EPYC).", "Our DFT code, r²SCAN DFPT Γ-point phonons, permittivity and Born charges with their ground state (14 atoms, 100 k-points, further k-points of its own for the field's response): 23 s on 16 vCPUs (AMD EPYC).", "pydefect, finite-size charge corrections, 12 runs: 2 to 4 s each on 4 vCPUs (AMD EPYC), summing to 37 s.", "Its runs, timed or not, include those on the perfect crystal, and the semilocal search for the defect's structures."]}}